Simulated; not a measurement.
{"formula": "Nd2CuScS5", "space_group": "Cmc2_1", "property": "Bader charges", "method": {"name": "r²SCAN, with Bader's analysis of the density", "program": "our DFT code", "known_error": "In our tests on ten compounds of lanthanides with 4f in the core, our DFT code's charge on the lanthanide was 0.03 to 0.08 e higher than VASP's, and no other element's differed by more."}, "notes": ["Sites are numbered by element in the order of the structure's list, and are given only where an element's atoms differ by 0.05 e or more.", "A Bader charge is not an oxidation state: in a salt it's usually smaller, and in an alloy it also counts how the atoms share the space.", "Our own script averages the atoms' charges, and gives any maximum of the density on a bond between two like atoms of a non-metal or metalloid to those atoms.", "The remaining notes are on the crystal's structure and ground state.", "Nd is calculated as trivalent, with its 4f electrons held in the core, so their moment and levels are left out. Its PAW file is pslibrary's, regenerated with an added f projector that was set by agreement with VASP.", "r²SCAN puts Cu's and Ag's filled d levels too high, so such a compound's gap is typically 0.6 to 1.1 eV too narrow, and can close."], "structure": {"cell": {"a": 3.861, "b": 16.559, "c": 11.51}, "sites": [["Nd", "4a", 0, 0.1098, 0], ["Nd", "4a", 0, 0.1261, 0.3782], ["Cu", "4a", 0, 0.4375, 0.2345], ["Sc", "4a", 0, 0.1944, 0.676], ["S", "4a", 0, 0.0484, 0.6306], ["S", "4a", 0, 0.2875, 0.0233], ["S", "4a", 0, 0.3091, 0.3305], ["S", "4a", 0, 0.3528, 0.6851], ["S", "4a", 0, 0.4984, 0.9075]], "relaxed_in": "r²SCAN", "starting_structure": "a calculated one from the Alexandria database"}, "values": {"mean_charges_e": {"Nd": 1.95, "Cu": 0.47, "Sc": 1.83, "S": -1.24}, "charges_of_unlike_sites_e": {"S1": -1.09, "S2": -1.3, "S3": -1.28, "S4": -1.33, "S5": -1.2}, "mean_basin_volumes_Å3": {"Nd": 18.5, "Cu": 12.7, "Sc": 10.1, "S": 24.8}}, "ground_state": {"method": "r²SCAN", "program": "our DFT code", "energy_above_hull_meV_per_atom": 4, "magnetic_order_without_4f_moments": "none"}, "run_times": {"this_property": ["Our DFT code, r²SCAN single point with Bader charges (18 atoms, 120 k-points): 71 s on 4 vCPUs (Intel Xeon)."]}}